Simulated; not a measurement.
{"series": "A metal's adatom takes a ligand from the terrace and desorbs (the metal and its face: Pt on Pt(111); the atoms of that element that it already has: 2; its other ligands, which are O atoms: 0; the atoms of that element on the cell's terrace: 1)", "what_changes": "the element that it takes", "about": "These values are gathered from the members' own records, and the series may have further members that aren't given here. A pair of members is compared in the methods that have both. The methods disagree on it if two put it in opposite orders, each by more than any stated margin, and it's otherwise too close to tell if one is within that margin. Signs are counted likewise. A percentage is null where the mean size is within the margin. Agreement between methods doesn't show that they're right.", "quantities": [{"quantity": "the barrier to the ligand's uptake, from the lowest earlier minimum, in eV", "methods_and_checks": ["Plane-wave PAW DFT on slabs in the DFT code, with no zero-point terms. A learned potential proposed the structures, r²SCAN+rVV10 converged them, and any other method is a single point on those. This sort of step hasn't been checked against measurements. In a related check of 14 measured bonds of H, O, Cl and I atoms to metals, r²SCAN+rVV10 overbound by a mean 12% (28% in the four with a halogen), where RPBE erred by 5%. RPBE has no dispersion term, so can put a state that dispersion binds, as it does a large adsorbed molecule, far too high. The methods' agreement is therefore also counted without it. Each member's path starts from just one arrangement. So a difference of several tenths of an eV, or as much as a barrier itself, may only reflect the side from which the ligand comes, or a missed path."], "members": [{"member": "F", "note": "Its own record lists a doubt. ", "r²SCAN+rVV10": 0.68, "rev-vdW-DF2": 0.61, "RPBE": 0.65}, {"member": "Cl", "note": "Its own record lists a doubt. Its saddle is very loose, or another motion's. The barrier's saddle is that of the approach across the terrace, with the new bond's atoms still 3.4 Å apart. Its path ends 0.17 eV above the lowest adsorbed product found.", "r²SCAN+rVV10": 0.54, "rev-vdW-DF2": 0.41, "RPBE": 0.33}], "agreement": {"margin": 0.03, "all methods but RPBE": {"on_each_member's_sign": {"agree": 2, "disagree": 0}, "on_each_pair's_order": {"agree": 1, "disagree": 0}}, "all methods": {"on_each_member's_sign": {"agree": 2, "disagree": 0}, "on_each_pair's_order": {"agree": 1, "disagree": 0}}, "rev-vdW-DF2 against r²SCAN+rVV10": {"on_each_member's_sign": {"agree": 2, "disagree": 0}, "on_each_pair's_order": {"agree": 1, "disagree": 0}, "mean_difference": -0.1, "mean_absolute_difference_as_percent_of_the_mean_size": 16.4, "mean_absolute_difference_in_changes_between_members_as_percent_of_their_mean_size": 42.9}, "RPBE against r²SCAN+rVV10": {"on_each_member's_sign": {"agree": 2, "disagree": 0}, "on_each_pair's_order": {"agree": 1, "disagree": 0}, "mean_difference": -0.12, "mean_absolute_difference_as_percent_of_the_mean_size": 19.7, "mean_absolute_difference_in_changes_between_members_as_percent_of_their_mean_size": 128.6}}}, {"quantity": "the reaction energy of the ligand's uptake, to the lowest adsorbed product found, in eV", "methods_and_checks": ["Plane-wave PAW DFT on slabs in the DFT code, with no zero-point terms. A learned potential proposed the structures, r²SCAN+rVV10 converged them, and any other method is a single point on those. This sort of step hasn't been checked against measurements. In a related check of 14 measured bonds of H, O, Cl and I atoms to metals, r²SCAN+rVV10 overbound by a mean 12% (28% in the four with a halogen), where RPBE erred by 5%. RPBE has no dispersion term, so can put a state that dispersion binds, as it does a large adsorbed molecule, far too high. The methods' agreement is therefore also counted without it."], "members": [{"member": "F", "note": "Its own record lists a doubt.", "r²SCAN+rVV10": -0.3, "rev-vdW-DF2": -0.38, "RPBE": -0.51}, {"member": "Cl", "note": "Its own record lists a doubt.", "r²SCAN+rVV10": 0.12, "rev-vdW-DF2": -0.02, "RPBE": -0.39}], "agreement": {"margin": 0.03, "all methods but RPBE": {"on_each_member's_sign": {"agree": 1, "disagree": 0, "too_close_to_tell": 1}, "on_each_pair's_order": {"agree": 1, "disagree": 0}}, "all methods": {"on_each_member's_sign": {"agree": 1, "disagree": 1}, "on_each_pair's_order": {"agree": 1, "disagree": 0}}, "rev-vdW-DF2 against r²SCAN+rVV10": {"on_each_member's_sign": {"agree": 1, "disagree": 0, "too_close_to_tell": 1}, "on_each_pair's_order": {"agree": 1, "disagree": 0}, "mean_difference": -0.11, "mean_absolute_difference_as_percent_of_the_mean_size": 52.4, "mean_absolute_difference_in_changes_between_members_as_percent_of_their_mean_size": 14.3}, "RPBE against r²SCAN+rVV10": {"on_each_member's_sign": {"agree": 1, "disagree": 1}, "on_each_pair's_order": {"agree": 1, "disagree": 0}, "mean_difference": -0.36, "mean_absolute_difference_as_percent_of_the_mean_size": 171.4, "mean_absolute_difference_in_changes_between_members_as_percent_of_their_mean_size": 71.4}}}, {"quantity": "the desorption energy of the lowest adsorbed product found, in eV", "methods_and_checks": ["Plane-wave PAW DFT on slabs in the DFT code, with no zero-point terms. A learned potential proposed the structures, r²SCAN+rVV10 converged them, and any other method is a single point on those. This sort of step hasn't been checked against measurements. In a related check of 14 measured bonds of H, O, Cl and I atoms to metals, r²SCAN+rVV10 overbound by a mean 12% (28% in the four with a halogen), where RPBE erred by 5%. RPBE has no dispersion term, so can put a state that dispersion binds, as it does a large adsorbed molecule, far too high. The methods' agreement is therefore also counted without it."], "members": [{"member": "F", "note": "Its own record lists a doubt.", "r²SCAN+rVV10": 3.87, "rev-vdW-DF2": 3.4, "RPBE": 2.22}, {"member": "Cl", "note": "Its own record lists a doubt.", "r²SCAN+rVV10": 4.33, "rev-vdW-DF2": 3.78, "RPBE": 2.27}], "agreement": {"margin": 0.03, "all methods but RPBE": {"on_each_member's_sign": {"agree": 2, "disagree": 0}, "on_each_pair's_order": {"agree": 1, "disagree": 0}}, "all methods": {"on_each_member's_sign": {"agree": 2, "disagree": 0}, "on_each_pair's_order": {"agree": 1, "disagree": 0}}, "rev-vdW-DF2 against r²SCAN+rVV10": {"on_each_member's_sign": {"agree": 2, "disagree": 0}, "on_each_pair's_order": {"agree": 1, "disagree": 0}, "mean_difference": -0.51, "mean_absolute_difference_as_percent_of_the_mean_size": 12.4, "mean_absolute_difference_in_changes_between_members_as_percent_of_their_mean_size": 17.4}, "RPBE against r²SCAN+rVV10": {"on_each_member's_sign": {"agree": 2, "disagree": 0}, "on_each_pair's_order": {"agree": 1, "disagree": 0}, "mean_difference": -1.85, "mean_absolute_difference_as_percent_of_the_mean_size": 45.2, "mean_absolute_difference_in_changes_between_members_as_percent_of_their_mean_size": 89.1}}}, {"quantity": "the reaction energy, to the product in the gas, in eV", "methods_and_checks": ["Plane-wave PAW DFT on slabs in the DFT code, with no zero-point terms. A learned potential proposed the structures, r²SCAN+rVV10 converged them, and any other method is a single point on those. This sort of step hasn't been checked against measurements. In a related check of 14 measured bonds of H, O, Cl and I atoms to metals, r²SCAN+rVV10 overbound by a mean 12% (28% in the four with a halogen), where RPBE erred by 5%. RPBE has no dispersion term, so can put a state that dispersion binds, as it does a large adsorbed molecule, far too high. The methods' agreement is therefore also counted without it."], "members": [{"member": "F", "note": "Its own record lists a doubt.", "r²SCAN+rVV10": 3.57, "rev-vdW-DF2": 3.02, "RPBE": 1.7}, {"member": "Cl", "note": "Its own record lists a doubt.", "r²SCAN+rVV10": 4.45, "rev-vdW-DF2": 3.76, "RPBE": 1.88}], "agreement": {"margin": 0.03, "all methods but RPBE": {"on_each_member's_sign": {"agree": 2, "disagree": 0}, "on_each_pair's_order": {"agree": 1, "disagree": 0}}, "all methods": {"on_each_member's_sign": {"agree": 2, "disagree": 0}, "on_each_pair's_order": {"agree": 1, "disagree": 0}}, "rev-vdW-DF2 against r²SCAN+rVV10": {"on_each_member's_sign": {"agree": 2, "disagree": 0}, "on_each_pair's_order": {"agree": 1, "disagree": 0}, "mean_difference": -0.62, "mean_absolute_difference_as_percent_of_the_mean_size": 15.5, "mean_absolute_difference_in_changes_between_members_as_percent_of_their_mean_size": 15.9}, "RPBE against r²SCAN+rVV10": {"on_each_member's_sign": {"agree": 2, "disagree": 0}, "on_each_pair's_order": {"agree": 1, "disagree": 0}, "mean_difference": -2.22, "mean_absolute_difference_as_percent_of_the_mean_size": 55.4, "mean_absolute_difference_in_changes_between_members_as_percent_of_their_mean_size": 79.5}}}]}